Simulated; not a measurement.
{"formula": "CaY2Al6", "space_group": "P6/mmm", "property": "electric field gradients and quadrupole couplings", "method": {"name": "r²SCAN", "program": "dft", "known_error": "In our tests on 74 crystals, 83 quadrupole couplings of various elements lay typically 10% from the measured ones, and within 25% four times in five, though small ones can be far off."}, "notes": ["The gradients are for atoms at rest. Vzz is the tensor's principal value of largest size. A coupling is the size of eQVzz/h, for the isotope's tabulated quadrupole moment Q (Stone, IAEA, INDC(NDS)-0833, 2021)."], "caution": "Some of these results are doubtful; see the notes after them.", "structure": {"cell": {"a": 7.886, "c": 3.584}, "sites": [["Ca", "1a", 0, 0, 0], ["Y", "2c", "1/3", "2/3", 0], ["Al", "6k", 0.3349, 0, 0.5]], "relaxed_in": "r²SCAN", "starting_structure": "a calculated one from the Alexandria database"}, "values": {"sites": {"Ca": {"Vzz_1e21_V_per_m2": -0.83, "asymmetry": 0.0, "isotope": "43Ca", "quadrupole_coupling_size_MHz": 0.817, "highest_NQR_line_MHz": 0.175}, "Y": {"Vzz_1e21_V_per_m2": -4.06, "asymmetry": 0.0}, "Al": {"Vzz_1e21_V_per_m2": 2.16, "asymmetry": 0.06, "Vzz_axis": "along c", "isotope": "27Al", "quadrupole_coupling_size_MHz": 7.67, "highest_NQR_line_MHz": 2.3}}}, "ground_state": {"method": "r²SCAN", "program": "dft", "energy_above_hull_meV_per_atom": 64, "magnetic_order": "none"}, "notes_on_the_results": {"notes": ["By Löwdin's projections, Al's p orbital along the axis of Vzz holds 0.75 electrons, and the two across it 0.79 each on average. These counts move charge from anions to cations, so they compare only between sites with like neighbours, and to about 0.03 electron. In our tests an imbalance of under 0.2 electron followed the gradient poorly.", "At Ca and Y, a coarser mesh of k-points may change the gradient by up to a quarter, or by 0.04 × 10²¹ V/m² where it is small."]}, "run_times": {"this_property": ["r²SCAN single point with electric field gradients (9 atoms, 2,783 k-points): 8 s on 16 vCPUs (AMD EPYC).", "r²SCAN single point with electric field gradients (9 atoms, 1,152 k-points): 13 s on 4 vCPUs (AMD EPYC).", "r²SCAN single point (9 atoms, 686 k-points): 13 s on 4 vCPUs (AMD EPYC).", "Together these used 3.9 vCPU-minutes."]}}